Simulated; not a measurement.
{"formula": "K3YbV2O8", "space_group": "P-3m1", "property": "dielectric response", "method": {"name": "r²SCAN finite displacements for the vibrations and the Born charges, by forces and Berry phases, and HSE06 perturbation theory for the electronic permittivity, at 0 K, in its magnetic order", "program": "dft", "known_error": "In our tests of this method on magnetic insulators in which HSE06 gave a value, most of them with a U, the electronic permittivity was typically 5% from the measured one (12 crystals, whose mean errors reached 10%), and the static one typically 7% (15, many measured at room temperature, whose mean errors reached 21%)."}, "notes": ["Perturbation theory here doesn't take r²SCAN with spin, so the electronic permittivity is HSE06's, on the same structure.", "The indices and the reflectance, at normal incidence, hold well below the gap and above the vibrations, and the polarisability is by Clausius and Mossotti's relation. A single permittivity is a mean over directions, and the single index and the reflectance follow from the mean electronic permittivity. The principal indices are listed lowest first, and the birefringence is their spread.", "Tensors have x along a and y in the plane of a and b, and a Born tensor is that of the atom at its site's listed position, with a row for each direction of the field. An element's sites are numbered in the structure's order.", "The listed frequencies are harmonic, at Γ and transverse, with each degenerate set given once. Stability away from Γ wasn't calculated.", "The values leave out spin–orbit coupling.", "The remaining notes are on the crystal's structure and ground state.", "r²SCAN binds trivalent Yb too weakly, by about 0.6 eV for each Yb atom beyond its usual error, and divalent YbCl₂ by 0.4, in our tests against measurement. It also puts Yb's filled 4f levels too high, which narrows the gap of a compound of divalent Yb or closes it.", "Beside the open 4f shell of trivalent Ce, Eu or Yb, the gap in r²SCAN usually opens at the 4f levels, and was 4 to 8 times too narrow in our tests on five oxides.", "r²SCAN can choose the wrong magnetic order, or give one to a crystal that really has none."], "caution": "Some of these results are doubtful; see the notes after them.", "structure": {"cell": {"a": 5.884, "c": 7.486}, "sites": [["K", "1a", 0, 0, 0], ["K", "2d", "1/3", "2/3", 0.3182], ["Yb", "1b", 0, 0, 0.5], ["V", "2d", "1/3", "2/3", 0.7575], ["O", "2d", "1/3", "2/3", 0.9772], ["O", "6i", 0.1741, 0.8259, 0.6755]], "relaxed_in": "r²SCAN", "starting_structure": "a calculated one from the Materials Project"}, "values": {"static_permittivity": null, "electronic_permittivity": 3.08, "ionic_permittivity": null, "refractive_index": 1.75, "principal_refractive_indices": [1.749, 1.756, 1.756], "birefringence": 0.007, "reflectance_below_the_gap": 0.075, "electronic_polarisability_Å3_per_formula_unit": 21.9, "static_permittivity_tensor": null, "electronic_permittivity_tensor": [[3.08, 0, 0], [0, 3.08, 0], [0, 0, 3.06]], "born_charges_e": [{"site": "K1", "mean": 1.24, "tensor": [[1.24, 0, 0], [0, 1.24, 0], [0, 0, 1.23]]}, {"site": "K2", "mean": 1.19, "tensor": [[1.13, 0, 0], [0, 1.13, 0], [0, 0, 1.31]]}, {"site": "Yb", "mean": 4.76, "tensor": [[5.13, 0, 0], [0, 5.13, 0], [0, 0, 4.03]]}, {"site": "V", "mean": 3.71, "tensor": [[3.76, 0, 0], [0, 3.76, 0], [0, 0, 3.6]]}, {"site": "O1", "mean": -1.56, "tensor": [[-0.73, 0, 0], [0, -0.73, 0], [0, 0, -3.23]]}, {"site": "O2", "mean": -2.11, "tensor": [[-3.12, 1.17, -1.15], [1.17, -1.77, 0.66], [-0.92, 0.53, -1.44]]}], "infrared_active_frequencies_cm-1": [32, 104, 119, 134, 148, 171, 220, 311, 368, 379, 757, 839, 949], "permittivity_that_each_adds": null, "other_optical_frequencies_cm-1": [39, 86, 128, 129, 132, 162, 216, 338, 379, 386, 758, 901, 965], "highest_polar_longitudinal_frequency_cm-1": 1013}, "ground_state": {"method": "r²SCAN", "program": "dft", "energy_above_hull_meV_per_atom": 0, "magnetic_order": "ferromagnetic", "kind_of_order_is_decided_in_this_method": false}, "notes_on_the_results": {"notes": ["The static permittivity is too unsure to count as a result. It rests on a polar vibration so soft, at 32 cm⁻¹, that a small error in the forces would change it by more than a fifth. As calculated, the static permittivity would be 18.1 in the plane of a and b and 7.26 along c, with a mean of 14.5. The polar vibrations' mean frequency, weighted by what each adds and taken over inverse squares, is only roughly 45 cm⁻¹.", "The lowest optical vibration's kinetic energy is 75% K and 20% O, and the highest one's 70% O and 30% V.", "Where the gap without exact exchange is narrow or closed, as it is here, HSE06's electronic permittivity can be far off.", "Whether it has a gap depends on its magnetic state, since it is a metal in at least one other that was tried.", "The structure's symmetry forbids piezoelectricity.", "For comparison, the crystal was relaxed again and calculated wholly in PBEsol, with a U of 2.4 eV on V and 5.4 eV on Yb. Its volume there is 0.6% smaller. Its gap on the k-mesh is then 1.85 eV. That gives a mean electronic permittivity of 3.46 and no firm static one, with the lowest vibration at 21 cm⁻¹. That relaxation, and any run in PBEsol with phonons or Berry phases, count in this record's times, but not in its values.", "The remaining notes are on the crystal's structure and ground state.", "The magnetic order is undecided, since the runs disagree on how the lowest states rank.", "The magnetic order is in doubt, since the runs that ranked the orders may have filled the orbitals differently.", "An earlier run with moments ended about 22 meV per atom below the ground state that is given, in a state of the electrons that the final runs didn't find again. So the crystal's energy is probably too high by about that, and the differences between its magnetic orders are in doubt."]}, "run_times": {"this_property": ["r²SCAN finite-difference Γ-point phonons with their ground state, 2 runs (14 atoms, spin-polarised): 8.3 min (135 k-points) and 21 min (525 k-points) on 16 vCPUs (Intel Xeon).", "r²SCAN single point with Berry-phase polarisation, 13 runs (14 atoms, 245 k-points, spin-polarised): 51 s to 6.8 min each on 16 vCPUs (Intel Xeon), summing to 45 min.", "HSE06 single point (14 atoms, 36 k-points, spin-polarised): 91 s on 16 vCPUs (Intel Xeon).", "HSE06 DFPT permittivity and Born charges with their ground state (14 atoms, 36 k-points, spin-polarised): 6.5 min on 32 vCPUs (Intel Xeon).", "PBEsol+U single point, 5 runs (14 atoms, spin-polarised): from 9 s (36 k-points, light settings) to 44 s (240 k-points) on 4 vCPUs (AMD EPYC), summing to 92 s.", "PBEsol+U search for the lowest filling of the orbitals, 2 runs (14 atoms, 18 k-points, spin-polarised, light settings): 9 to 36 s each on 4 vCPUs (AMD EPYC).", "PBEsol+U relaxation (14 atoms, 48 k-points, spin-polarised, 6 steps): 49 s on 4 vCPUs (AMD EPYC).", "PBEsol+U single point with band energies (14 atoms, 240 k-points, bands at 38 k-points, spin-polarised): 19 s on 16 vCPUs (AMD EPYC).", "PBEsol+U single point with band energies (14 atoms, 240 k-points, bands at 13 k-points, spin-polarised): 39 s on 4 vCPUs (AMD EPYC).", "PBEsol+U DFPT Γ-point phonons, permittivity and Born charges with their ground state (14 atoms, 100 k-points, 144-point k-mesh for the field's response in a reduced basis, spin-polarised): 9.1 min on 16 vCPUs (Intel Xeon).", "Together these used 27 vCPU-hours."]}}